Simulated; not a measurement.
{"title": "Dissociative adsorption, on bare Ta(110): WCl₅ dissociates at its bond to Cl", "sort": "dissociative adsorption", "process": "Steps of this sort occur in chemical vapour and atomic layer deposition. These molecules and this surface are one of many combinations that were calculated for comparison, and need not be a working process.", "equation": "WCl₅ → WCl₄* + Cl*", "notation": "A star marks what is bound to the surface.", "surface": "bare Ta(110)", "molecules": ["WCl₅, tungsten pentachloride"], "series": [{"series": "on several surfaces: WCl₅ dissociates at its bond to Cl", "what_changes": "the surface", "here": "bare Ta(110)"}, {"series": "on bare Ta(110): MCl₅ dissociates at its bond to Cl", "what_changes": "the central atom M", "here": "W"}, {"series": "on bare Ta(110): WCl₅ loses one Cl after another, the first as it arrives from the gas", "what_changes": "the number of ligands already lost", "here": 0}], "method": {"slab": "The slab was cut from the bulk crystal, with 4 atomic layers. The lowest 2 are held at the bulk's places. The cell has r²SCAN+rVV10's own lattice constants. For this record DFT relaxed all but the 32 held atoms of the slab's 64 (Ta₆₄), in a periodic cell of 11.41 by 11.41 Å at 109° (1.23 nm²) that is 27.5 Å high.", "dft": "Plane-wave PAW DFT in our DFT code, with a cutoff of 510 eV (around which the plane waves fade out), a 3×3 mesh of k-points shifted from Γ by 0.5 and 0.5 of a step, Gaussian smearing of 0.2 eV and a dipole correction. Each gas is one molecule in a box, at the same cutoff. Structures were converged on r²SCAN+rVV10's own forces, to 0.03 eV/Å unless a doubt says otherwise, by our optimiser, in which a learned potential only chooses the next point. Each energy is then a single point with a search for lower electronic states, magnetic ones included. The values in rev-vdW-DF2 and RPBE are such single points on r²SCAN+rVV10's structures, and not those methods' own minima or saddles. RPBE has no dispersion term, so can put a state that dispersion binds, as it does a large adsorbed molecule, far too high.", "search": "Paths were searched with the potential PET-MAD (PET-MAD-S 1.6, learned from r²SCAN without spin), with D3(BJ) added. From 8 choices of reacting atoms it relaxed 195 poses with the bonds half made, tried to climb from 32 of them to saddles, and drove the bonds from 20 other starts, and found 20 paths, repeats included. The choices were of these sorts: over one Ta atom; with the molecule's W brought to a Ta atom bonded to ten Ta, and its Cl to a Ta atom bonded to ten Ta; with only the ligand brought to a Ta atom bonded to ten Ta. A second learned potential made 154 further searches for saddles and relaxed 200 poses of the adsorbed gas. One of the lowest paths was then tried in DFT. A lower path, or another reaction altogether, may exist. Any barrier between the gas and the path's start wasn't searched for in DFT.", "zero_point_terms": "They are harmonic, from the vibrations of 8 atoms at and around the reacting bonds, with all the others held. Each is for r²SCAN+rVV10's own states, and needn't suit a method whose value is between others."}, "known_errors": ["This sort of step missed our check against measurements. Against 10 barriers from the gas to the dissociation of H₂, CH₄ and NH₃ on elemental metals, derived from experiments, r²SCAN+rVV10 was off by 0.34 eV on average (55% of their mean size), and too low in 9. Of 24 differences over 0.3 eV between those cases, r²SCAN+rVV10 had the right sign in 24, and was off by 0.26 eV (35%) on average. Most of the references are for a rigid face, where ours relaxes. That of H₂ on Ru is on the way in from the gas, where ours is a later saddle. No precursor was checked.", "In 97 random steps of this kind, searched with one potential, a second search with twice the tries found a path more than 0.1 eV lower, or one with no barrier, in 16, where barriers averaged 0.9 eV. Three slower ones hadn't ended, and neither search can find a mechanism that wasn't among its routes.", "On our structures, mostly of non-metals, VASP's single points repeated 133 of r²SCAN+rVV10's barriers to 0.008 eV on average (1% of their mean size), and 159 reaction energies to 0.012 eV (1%). A finer k-mesh moved such values by under 0.01 eV on average (under 1%), and by 0.17 eV at most.", "Energies are electronic ones, extrapolated to no smearing, with no zero-point, thermal or entropy terms and no spin–orbit coupling. They hold for this slab and coverage, and the slab's size wasn't varied for this case."], "doubts": ["Some of these results are doubtful; see the notes after them."], "reacting_bonds": {"site_and_mechanism": "with the molecule's W brought to a Ta atom bonded to ten Ta, and its Cl to a Ta atom bonded to ten Ta (as the search began, since a pair that it drew together doesn't meet on the path)", "bonds_to_break": ["W65–Cl67"], "pairs_that_the_search_drew_together": ["W65–Ta50", "Cl67–Ta62"]}, "outcome": "No barrier was found along this path. DFT followed it downhill to the reacted state. It starts 0.51 eV below the reactants apart, with the gas's nearest atom 3.8 Å from one of the surface's. The gas can also stay whole, as the adsorbed complex, and the barrier from that is unknown.", "values": [{"quantity": "barrier from the path's start to its end", "definition": "No saddle was found, in r²SCAN+rVV10. The other methods didn't test that.", "eV": {"r²SCAN+rVV10": 0.0}}, {"quantity": "adsorption energy", "definition": "The energy of the adsorbed complex less that of the reactants apart. It's negative where the gas binds, before it reacts. Only places near the reacting sites were searched.", "eV": {"r²SCAN+rVV10": -7.94, "rev-vdW-DF2": -6.91, "RPBE": -4.67}, "agreement": "The slab's 2 methods with dispersion agree on the sign, and span 1.03 eV, or 13% of r²SCAN+rVV10's value. RPBE, without dispersion, has the same sign as r²SCAN+rVV10.", "zero_point_term_to_add_eV": {"r²SCAN+rVV10": 0.02}}, {"quantity": "reaction energy, with further reactions", "definition": "The energy of the path's end less that of the reactants apart. It's negative where the step releases energy. The product is the minimum in which this path ends, and may not be the lowest. It isn't that of the equation as written, since other bonds have changed too (in the path's end, Ta51–W65, Ta51–Cl69, Ta55–Cl69, Ta56–Cl69, Ta57–Cl68, Ta58–Cl66, Ta59–Cl66, Ta61–Cl68 and 4 more formed, and W65–Cl66, W65–Cl68 and W65–Cl69 parted).", "eV": {"r²SCAN+rVV10": -9.87, "rev-vdW-DF2": -8.76, "RPBE": -6.66}, "agreement": "The slab's 2 methods with dispersion agree on the sign, and span 1.11 eV, or 11% of r²SCAN+rVV10's value. RPBE, without dispersion, has the same sign as r²SCAN+rVV10.", "zero_point_term_to_add_eV": {"r²SCAN+rVV10": 0.03}}, {"quantity": "reaction energy to the lowest product found", "definition": "The same equation's energy, to the lowest product of a separate search over sites and conformers, which a learned potential proposed and DFT relaxed. No path to that product was calculated. This case's series take this value. Its route or site, before it relaxed: with the molecule's W brought to a Ta atom bonded to ten Ta, and its Cl to a Ta atom bonded to ten Ta. In it W65 is bonded to Cl69, Cl67, Cl68, Cl70, Ta55, Ta50, Ta51 and Ta54; Cl66 is bonded to Ta64, Ta49 and Ta61.", "eV": {"r²SCAN+rVV10": -8.78, "rev-vdW-DF2": -7.65, "RPBE": -5.19}, "agreement": "The slab's 2 methods with dispersion agree on the sign, and span 1.13 eV, or 13% of r²SCAN+rVV10's value. RPBE, without dispersion, has the same sign as r²SCAN+rVV10."}], "states": {"about": "All of these are r²SCAN+rVV10's, unless a key names another method. An atom's number is its place in the cell, and a bonded neighbour is any atom within about 1.3 times the sum of the covalent radii, which at a saddle can be a mere contact. Energies count from the surface before the step, with any arriving gas far away. Atoms' moments are Hirshfeld's. Where a molecule has no bound empty level, its LUMO is a state of its box. A d band's centre is taken from 10 eV below the Fermi level to 5 eV above. The dipole is the whole cell's, and is positive where its positive end is on top.", "in_order": [{"state": "the surface before the step", "is": "a minimum", "bonded_neighbours_Å": {"Ta50": "10 Ta at 2.78 to 3.30", "Ta62": "10 Ta at 2.78 to 3.29"}, "bader_charges_e": {"Ta50": -0.13, "Ta62": -0.13}, "work_function_eV": 4.98, "d_band_centres_from_the_fermi_level_eV": {"Ta50": 0.65, "Ta62": 0.65}, "dipole_e_Å": 0.04}, {"state": "the arriving gas", "is": "a molecule of WCl₅", "lengths_Å": {"W65–Cl67": 2.24}, "bonded_neighbours_Å": {"W65": "Cl70 2.23, Cl69 2.23, Cl67 2.24, Cl68 2.31, Cl66 2.31", "Cl67": "W65 2.24"}, "bader_charges_e": {"W65": 2.25, "Cl67": -0.43}, "moments_muB": {"molecule": 1.0, "W65": 0.74}, "homo_lumo_gap_eV": {"r²SCAN+rVV10": 0.53}}, {"state": "the adsorbed complex", "is": "a minimum off the path, the lowest that was found with the gas whole, which may lie at another site", "energy_eV": -7.94, "lengths_Å": {"W65–Cl67": 2.55, "W65–Ta59": 2.62, "W65–Ta54": 2.62}, "bonded_neighbours_Å": {"Ta54": "W65 2.62, 10 Ta at 2.73 to 3.57, Cl67 2.74, Cl68 2.74", "Ta59": "W65 2.62, 10 Ta at 2.73 to 3.57, Cl69 2.74, Cl70 2.74", "W65": "Cl66 2.37, Cl69 2.55, Cl70 2.55, Cl67 2.55, Cl68 2.56, Ta59 2.62, Ta54 2.62, Ta58 2.95, Ta55 2.95", "Cl67": "W65 2.55, Ta55 2.60, Ta50 2.61, Ta54 2.74"}, "bader_charges_e": {"Ta54": 0.3, "Ta59": 0.3, "W65": 0.7, "Cl67": -0.69, "sum over the atoms from the gas": -2.66}, "work_function_eV": 5.13, "dipole_e_Å": -0.07, "other_bonds_since_the_reactants": "Ta50–Cl67, Ta53–Cl68, Ta54–W65, Ta54–Cl67, Ta54–Cl68, Ta55–W65, Ta55–Cl67, Ta55–Cl69 and 8 more formed"}, {"state": "the path's start", "is": "no minimum, but the point from which DFT's free relaxation began, as the potential's search placed it", "energy_eV": -0.51, "lengths_Å": {"W65–Cl67": 2.33, "W65–Ta50": 5.37, "Cl67–Ta62": 6.51}}, {"state": "the path's end", "is": "a minimum", "energy_eV": -9.87, "lengths_Å": {"W65–Cl67": 4.27, "W65–Ta50": 2.73, "Cl67–Ta62": 5.01}, "bonded_neighbours_Å": {"Ta50": "Cl67 2.67, W65 2.73, 10 Ta at 2.86 to 3.39", "Ta62": "W65 2.52, Cl68 2.57, 10 Ta at 2.70 to 3.58", "W65": "Cl70 2.29, Ta51 2.49, Ta62 2.52, Ta50 2.73, Ta63 2.77", "Cl67": "Ta54 2.53, Ta49 2.53, Ta50 2.67"}, "bader_charges_e": {"Ta50": 0.39, "Ta62": 0.27, "W65": -0.06, "Cl67": -0.73, "sum over the atoms from the gas": -3.52}, "work_function_eV": 4.91, "dipole_e_Å": 0.08, "other_bonds_since_the_reactants": "Ta49–Cl67, Ta50–Cl67, Ta51–W65, Ta51–Cl69, Ta54–Cl67, Ta55–Cl69, Ta56–Cl69, Ta57–Cl68 and 7 more formed, and W65–Cl66, W65–Cl68 and W65–Cl69 parted"}]}, "structures": {"about": "Positions in Å of the reacting groups and the atoms that hold them, with the vacuum along +z. The slab is periodic in its plane, so two bonded atoms may be printed a cell apart. The minima and saddles are r²SCAN+rVV10's.", "the path's start": "Ta49 3.81 5.37 12.89; Ta50 2.84 8.06 12.92; Ta51 1.90 10.76 12.89; Ta54 -5.71 8.07 12.90; Ta55 4.75 10.76 12.89; Ta56 3.80 13.45 12.89; Ta57 -1.90 5.38 12.89; Ta58 -2.85 8.07 12.89; Ta59 -3.81 10.76 12.89; Ta61 0.95 5.37 12.88; Ta62 -0.01 8.07 12.90; Ta63 -0.96 10.76 12.89; W65 2.64 8.97 18.20; Cl66 0.62 9.85 18.91; Cl67 4.64 8.05 17.46; Cl68 1.58 7.90 16.52; Cl69 3.36 11.01 17.63; Cl70 2.97 8.07 20.22", "the path's end": "Ta49 3.76 5.29 12.93; Ta50 2.80 8.09 13.02; Ta51 2.00 10.87 12.86; Ta54 -5.65 8.13 12.90; Ta55 4.88 10.77 12.91; Ta56 3.88 13.60 12.95; Ta57 -2.01 5.26 12.94; Ta58 -2.95 8.03 13.01; Ta59 -3.85 10.74 12.91; Ta61 1.00 5.26 12.91; Ta62 -0.05 7.93 12.85; Ta63 -0.87 10.75 13.07; W65 1.00 9.40 14.60; Cl66 -2.56 9.77 14.85; Cl67 4.48 6.92 14.73; Cl68 -0.65 6.31 14.75; Cl69 3.39 11.95 14.75; Cl70 1.02 9.30 16.89"}, "notes_on_the_results": {"doubts": ["By the path's end, Ta51–W65, Ta51–Cl69, Ta55–Cl69, Ta56–Cl69, Ta57–Cl68, Ta58–Cl66, Ta59–Cl66, Ta61–Cl68 and 4 more formed, and W65–Cl66, W65–Cl68 and W65–Cl69 parted too. The equation doesn't show that, and the energies include it."]}, "run_times": ["search for the step's paths with the learned potential PET-MAD and D3(BJ) (70 atoms): 1,059 s on 16 vCPUs (AMD EPYC).", "first guesses at the step's saddles with the learned potential PET-MAD and D3(BJ) (70 atoms): 207 s on 16 vCPUs (AMD EPYC).", "searches for saddles and their ends with a learned potential, and not DFT, 3 runs (70 atoms): 17 to 39 s each on one shared H100.", "turning groups about their bonds, with no energies: 2 s on 4 vCPUs (AMD EPYC).", "relaxations with a learned potential, and not DFT, 2 runs (70 atoms): 41 to 43 s each on one shared H100.", "checks of the proposed structures with the learned potential PET-MAD and D3(BJ), 2 runs (70 atoms): 15 to 83 s each on 8 vCPUs (AMD EPYC, Intel Xeon).", "r²SCAN+rVV10 relaxation in our DFT code, with the learned potential PET-MAD choosing the steps (64 atoms): 255 s on 16 vCPUs (AMD EPYC).", "r²SCAN+rVV10 single point in our DFT code, with a search for lower electronic states (64 atoms): 1,768 s on 16 vCPUs (AMD EPYC).", "r²SCAN+rVV10 relaxation of a molecule in our DFT code, with the learned potential PET-MAD choosing the steps (6 atoms): 114 s on 8 vCPUs (AMD EPYC).", "r²SCAN+rVV10 single point of a molecule in our DFT code, with a search for lower electronic states (6 atoms): 55 s on 8 vCPUs (AMD EPYC).", "r²SCAN+rVV10 search for saddles and their ends in our DFT code, with the learned potential PET-MAD choosing the steps (70 atoms): 16,778 s on 32 vCPUs (AMD EPYC).", "r²SCAN+rVV10 single point in our DFT code, with a search for lower electronic states, 7 runs (70 atoms): 490 to 1,125 s each on 32 vCPUs (AMD EPYC, Intel Xeon).", "r²SCAN+rVV10 relaxation in our DFT code, with the learned potential PET-MAD choosing the steps, 5 runs (70 atoms): 545 to 1,908 s each on 32 vCPUs (AMD EPYC, Intel Xeon).", "search for the lowest product with the learned potential PET-MAD and D3(BJ) (70 atoms): 346 s on 16 vCPUs (AMD EPYC).", "rev-vdW-DF2 single point in our DFT code, with a search for lower electronic states, 2 runs (64 to 70 atoms): 1,139 to 2,182 s each on 16 vCPUs (AMD EPYC, Intel Xeon).", "RPBE single point in our DFT code, with a search for lower electronic states, 2 runs (64 to 70 atoms): 1,025 to 1,038 s each on 16 vCPUs (AMD EPYC, Intel Xeon).", "rev-vdW-DF2 single point of a molecule in our DFT code, with a search for lower electronic states (6 atoms): 60 s on 8 vCPUs (AMD EPYC).", "RPBE single point of a molecule in our DFT code, with a search for lower electronic states (6 atoms): 35 s on 8 vCPUs (AMD EPYC).", "rev-vdW-DF2 single points on 2 structures in our DFT code, with a search for lower electronic states (70 atoms): 1,810 s on 16 vCPUs (Intel Xeon).", "RPBE single points on 2 structures in our DFT code, with a search for lower electronic states (70 atoms): 1,393 s on 16 vCPUs (Intel Xeon).", "r²SCAN+rVV10 force constants by finite differences in our DFT code, 3 runs (64 to 70 atoms): 1,074 to 3,813 s each on 16 vCPUs (Intel Xeon, Intel Xeon 6975P-C).", "r²SCAN+rVV10 force constants by finite differences in our DFT code (6 atoms): 316 s on 8 vCPUs (AMD EPYC)."]}